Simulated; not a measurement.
{"formula": "FeSi", "space_group": "P2_13", "property": "sound speeds, the Debye temperature, and rough estimates of the thermal conductivity", "method": {"name": "Christoffel's equation for sound, starting from the crystal as relaxed in revPBE+D3", "program": "dft", "run_in": "revPBE+D3", "by_quantity": ["Debye temperature, longitudinal speed of sound, transverse speed of sound: revPBE+D3, from the elastic constants"], "in_general": "The elastic constants, from strained cells in the ground state's own method, give the speeds and the Debye temperature. Cahill's model gives the conductivity of a glass, and Slack's formula a rough one for the crystal, with no scattering calculated and the anharmonicity guessed from Poisson's ratio. In our test on 51 measured crystals, with r²SCAN's elastic constants, Slack's was typically off by a factor of 2.6, either way. The ground state's own program gives the stresses. Our own scripts fit the elastic constants to them, and apply the published formulas."}, "values": {"longitudinal_sound_speed_of_a_polycrystal_in_km/s": 8.43, "shear_sound_speed_of_a_polycrystal_in_km/s": 5.02, "Debye_mean_of_the_sound_speeds_in_km/s": 5.56, "highest_sound_speed_in_any_direction_in_km/s": 8.54, "lowest_sound_speed_in_any_direction_in_km/s": 4.83, "acoustic_impedance_of_a_polycrystal_in_MRayl": 56.0, "Debye_temperature_from_the_elastic_constants_in_K": 756, "least_lattice_thermal_conductivity_at_300_K_by_Cahill's_model_in_W/(m_K)": 1.54, "lattice_thermal_conductivity_at_300_K_by_Slack's_formula_in_W/(m_K)": 55.9}, "structure": {"cell": {"a": 4.377}, "sites": [["Fe", "4a", 0.1117, 0.1117, 0.1117], ["Si", "4a", 0.4082, 0.4082, 0.4082]], "relaxed_in": "revPBE+D3", "starting_structure": "a calculated one from the Materials Project"}, "notes_on_the_results": {"notes": ["Sound, from the elastic constants by the DFT code's revPBE+D3: in a polycrystal 8.43 km/s lengthwise and 5.02 in shear, from a bulk modulus of 249 GPa, a shear modulus of 168 GPa and a density of 6.65 g/cm³. Its acoustic impedance is 56.0 MRayl.", "The three waves' speeds in km/s are 8.28, 5.16 and 5.16 along a. Over all directions they range from 4.83 to 8.54.", "Debye temperature: 756 K, from a mean speed of 5.56 km/s, which is over the single crystal's directions and weights the slowest waves most.", "Cahill's model gives 1.54 W/(m K) at 300 K for the conductivity that its lattice would have as a glass, which is roughly the least that it could have.", "Slack's formula gives 56 W/(m K) at 300 K, for 8 atoms in the primitive cell and a Grüneisen parameter of 1.39, which is only guessed from Poisson's ratio, 0.22. No scattering of phonons was calculated."]}, "run_times": {"this_calculation": ["revPBE+D3 relaxation in a fixed cell for the elastic constants, 2 runs (8 atoms, 16×16×16 k-mesh, 4 steps): 99 s to 2.2 min each on 16 vCPUs (Intel Xeon)."]}}